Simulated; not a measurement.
{"title": "GaH(g) → GaH*, on AlN(10-10)", "sort": "adsorption of a growth species", "process": "epitaxy on AlN from the vapour, or its doping, pretreatment or contamination", "equation": "GaH(g) → GaH*", "surface": "AlN(10-10): the unreconstructed m-plane. It is clean. In the equation, * marks a group on the surface.", "molecules": ["gallium monohydride"], "series": [{"series": "adsorption of a growth species, as the reaction changes (crystal: AlN; face: (10-10); cover: none)", "what_changes": "the reaction", "here": "GaH(g) → GaH*"}, {"series": "adsorption of a growth species, as the crystal changes (reaction: GaH(g) → GaH*; face: (10-10); cover: none)", "what_changes": "the crystal", "here": "AlN"}, {"series": "adsorption of a growth species, as the face changes (reaction: GaH(g) → GaH*; crystal: AlN; cover: none)", "what_changes": "the face", "here": "(10-10)"}], "method": {"slab": "The slab has 6 atomic layers, and was built at the bulk's r²SCAN+rVV10 lattice constants. Its lowest two layers are held, as is the underside's ending of H. The top's reconstruction and cover were chosen, and weren't tested against others. For this record DFT relaxed all but the 48 held atoms of the slab's 112 (Al₄₈N₄₈H₁₆), in a periodic cell of 12.42 by 9.95 Å at 90° (1.23 nm²) that is 22.5 Å high.", "dft": "Plane-wave PAW DFT in our DFT code, with a cutoff of 510 eV (around which the plane waves fade out), a 2×2 mesh of k-points shifted from Γ by 0.5 and 0.5 of a step, Gaussian smearing of 0.02 eV and a dipole correction. Each gas is one molecule in a box, at the same cutoff. Structures were converged on r²SCAN+rVV10's own forces, to 0.03 eV/Å unless a doubt says otherwise, by our optimiser, in which a learned potential only chooses the next point. Each energy is then a single point with a search for lower electronic states, magnetic ones included. The values in HSE06-D3(BJ), rev-vdW-DF2, RPBE and ωB97M-V are such single points on r²SCAN+rVV10's structures, and not those methods' own minima or saddles. RPBE has no dispersion term, so can put a state that dispersion binds, as it does a large adsorbed molecule, far too high.", "search": "Where a state's sites or forms were searched, that was done with the potential PET-MAD (PET-MAD-S 1.6, learned from r²SCAN without spin), with D3(BJ) added. DFT relaxed the lowest few, and its lowest is given, passing over any that were seen to have split or swapped atoms. A lower form may exist."}, "known_errors": ["This sort of step hasn't been checked against measurements. Where 17 of our saddles' energies from the gas were set against experiments, mostly for small molecules on silicon and metals, r²SCAN+rVV10 was off by 0.38 eV on average (70% of their mean size), and too low in 16. On the same structures the error was 0.30 eV (55%) in rev-vdW-DF2, 0.28 eV (51%) in RPBE.", "On our structures, mostly of non-metals, VASP's single points repeated 133 of r²SCAN+rVV10's barriers to 0.008 eV on average (1% of their mean size), and 159 reaction energies to 0.012 eV (1%). A finer k-mesh moved such values by under 0.01 eV on average (under 1%), and by 0.17 eV at most.", "Energies are electronic ones, extrapolated to no smearing, with no zero-point, thermal or entropy terms and no spin–orbit coupling. They hold for this slab and coverage, and the slab's size wasn't varied for this case."], "values": [{"quantity": "adsorption energy", "definition": "The energy with the molecule in the lowest place that was found, less that of the surface and the molecule apart, so it's negative where it binds. No path from the gas was calculated.", "eV": {"r²SCAN+rVV10": -2.53, "HSE06-D3(BJ)": -2.56, "rev-vdW-DF2": -2.18, "RPBE": -1.79, "ωB97M-V": -2.28}, "agreement": "The slab's 4 methods with dispersion agree on the sign, and span 0.38 eV, or 15% of r²SCAN+rVV10's value. RPBE, without dispersion, has the same sign as r²SCAN+rVV10."}], "states": {"about": "All of these are r²SCAN+rVV10's, unless a key names another method. An atom's number is its place in the cell, and a bonded neighbour is any atom within about 1.3 times the sum of the covalent radii, which at a saddle can be a mere contact. A slab's gap and edges are those of the whole thin slab at its k-points, surface states and underside included, so they aren't the material's own. Those points omit Γ, so they can overstate even the slab's gap, and serve only to compare states. Where a molecule has no bound empty level, its LUMO is a state of its box. The dipole is the whole cell's, and is positive where its positive end is on top.", "each": [{"state": "the surface", "formula": "Al₄₈N₄₈H₁₆", "forms_relaxed_by_dft": 1, "gap_eV": {"r²SCAN+rVV10": 3.45, "HSE06-D3(BJ)": 4.18}, "band_edges_from_the_vacuum_eV": {"r²SCAN+rVV10": {"highest_filled": -5.82, "lowest_empty": -2.37}, "HSE06-D3(BJ)": {"highest_filled": -6.3, "lowest_empty": -2.12}}, "dipole_e_Å": 0.98}, {"state": "GaH in the gas", "formula": "GaH", "bonded_neighbours_Å": {"Ga1": "H2 1.67", "H2": "Ga1 1.67"}, "bader_charges_e": {"Ga1": 0.51, "H2": -0.51}, "homo_lumo_gap_eV": {"r²SCAN+rVV10": 3.02, "HSE06-D3(BJ)": 3.52}}, {"state": "GaH on the surface", "formula": "Al₄₈GaN₄₈H₁₇", "forms_relaxed_by_dft": 3, "bonded_neighbours_Å": {"Ga113": "H114 1.57, N15 2.03, Al3 2.58", "H114": "Ga113 1.57"}, "bader_charges_e": {"Ga113": 0.34, "H114": -0.41}, "gap_eV": {"r²SCAN+rVV10": 2.72, "HSE06-D3(BJ)": 3.37}, "band_edges_from_the_vacuum_eV": {"r²SCAN+rVV10": {"highest_filled": -5.39, "lowest_empty": -2.67}, "HSE06-D3(BJ)": {"highest_filled": -5.74, "lowest_empty": -2.37}}, "dipole_e_Å": 0.86, "positions_Å": "Al3 7.76 2.53 13.82; N15 7.76 -0.64 13.77; Ga113 7.76 0.52 15.44; H114 7.76 -0.49 16.64"}]}, "run_times": ["relaxations with the learned potential PET-MAD and D3(BJ) (114 atoms): 107 s on 8 vCPUs (AMD EPYC).", "r²SCAN+rVV10 relaxation in our DFT code, with the learned potential PET-MAD choosing the steps, 4 runs (112 to 114 atoms): 57 to 170 s each on 16 vCPUs (AMD EPYC, Intel Xeon).", "r²SCAN+rVV10 single point in our DFT code, with a search for lower electronic states, 4 runs (112 to 114 atoms): 55 to 349 s each on 16 vCPUs (AMD EPYC, Intel Xeon).", "rev-vdW-DF2 single point in our DFT code, with a search for lower electronic states, 2 runs (112 to 114 atoms): 54 to 70 s each on 16 vCPUs (AMD EPYC).", "RPBE single point in our DFT code, with a search for lower electronic states, 2 runs (112 to 114 atoms): 48 to 60 s each on 16 vCPUs (AMD EPYC, Intel Xeon).", "HSE06-D3(BJ) single point in our DFT code, with a search for lower electronic states (112 atoms): 19 s on one H200.", "ωB97M-V single point in our DFT code, with a search for lower electronic states (112 atoms): 46 s on one H200.", "r²SCAN+rVV10 relaxation of a molecule in our DFT code, with the learned potential PET-MAD choosing the steps (2 atoms): 13 s on 8 vCPUs (AMD EPYC).", "r²SCAN+rVV10 single point of a molecule in our DFT code, with a search for lower electronic states (2 atoms): 20 s on 8 vCPUs (AMD EPYC).", "rev-vdW-DF2 single point of a molecule in our DFT code, with a search for lower electronic states (2 atoms): 9 s on 8 vCPUs (AMD EPYC).", "RPBE single point of a molecule in our DFT code, with a search for lower electronic states (2 atoms): 7 s on 8 vCPUs (AMD EPYC).", "HSE06-D3(BJ) single point of a molecule in our DFT code, with a search for lower electronic states (2 atoms): 10 s on 8 vCPUs (AMD EPYC).", "ωB97M-V single point of a molecule in our DFT code, with a search for lower electronic states (2 atoms): 28 s on 8 vCPUs (AMD EPYC).", "HSE06-D3(BJ) single point in our DFT code, with a search for lower electronic states (114 atoms): 37 s on one H100.", "ωB97M-V single point in our DFT code, with a search for lower electronic states (114 atoms): 40 s on one H100."]}